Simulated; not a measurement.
{"formula": "CsFeS2", "space_group": "Immm", "property": "lattice thermal conductivity", "of": {"temperature_K": 300}, "method": {"name": "the phonons' Boltzmann equation by relaxation times, with three-phonon and isotope scattering but none by spins, and wave-like tunnelling between branches, on forces from r²SCAN+rVV10", "program": "The DFT code and phono3py 4.13, with our own scripts for the force constants", "known_error": "In our tests near 300 K, some in PBEsol, crystals that were too anharmonic for this method or had imaginary modes came out at 0.3 to 4 times the measured value."}, "notes": ["The forces are those of the antiferromagnetic state that was calculated, at 0 K. Heat that the spins carry is left out, and so is their scattering of phonons. That scattering would lower the lattice's part, above all where the spins are disordered. In our test at 300 K, MnF₂, MnO and MnTe, and NiO and Fe₂O₃ with a U, came out at 0.7 to 1.4 times their measured conductivities, but Cr₂O₃ at 3.4 times.", "An element's sites are numbered in the order in which the structure lists them.", "Wavevectors q are in the reciprocal axes of the conventional cell.", "The remaining notes are on the crystal's structure and ground state.", "Without a U, the gap in r²SCAN+rVV10 of a compound with moments on an open d shell can be several times too narrow.", "r²SCAN+rVV10 can choose the wrong magnetic order, or give one to a crystal that really has none."], "caution": "Some of these results are doubtful; see the notes after them.", "values": {"conductivity_W_per_m_K": null}, "structure": {"cell": {"a": 5.436, "b": 7.103, "c": 11.737}, "sites": [["Cs", "4i", 0, 0, 0.3305], ["Fe", "4e", 0.2486, 0, 0], ["S", "4g", 0, 0.2485, 0], ["S", "4j", 0.5, 0, 0.1504]], "relaxed_in": "r²SCAN+rVV10", "starting_structure": "a measured one from the Crystallography Open Database"}, "ground_state": {"method": "r²SCAN+rVV10", "program": "dft", "energy_above_hull_meV_per_atom": 0, "magnetic_order": "antiferromagnetic"}, "notes_on_the_results": {"notes": ["The conductivity isn't settled, since the fitted force constants give imaginary phonons, among them one of 4i cm⁻¹ at q = (0, 0, 1/3) (in the Brillouin zone of Immm), moving the atoms mostly along b, with 49% of its kinetic energy on Cs, 28% on S (14% on S1 and 14% on S2) and 22% on Fe, which may be the fit's error or a real instability.", "With the imaginary modes simply left out, phono3py gives 1.9 W/(m K) at 300 K, as a mean over directions, with principal values from 0.55 to 3.7. That is by relaxation times and tunnelling, and without four-phonon scattering. It may be far off, and counts as no value. In our test in DFT, five real crystals with modes of up to 110i cm⁻¹ came out at 0.3 to 1.9 times their measured conductivities.", "A separate calculation of its harmonic spectrum, by frozen waves, found no imaginary mode at its own wavevectors."]}, "run_times": {"this_property": ["Drawing of randomly displaced supercells: 1 s on 4 vCPUs (AMD EPYC).", "r²SCAN+rVV10 single point, 144 runs (spin-polarised): from 11 s (24 atoms, 9 k-points) to 34 s (40 atoms, 12 k-points) on 16 vCPUs, summing to 46 min.", "PBEsol+U single point, 2 runs (8 atoms, spin-polarised): 13 s (48 k-points) and 27 s (160 k-points) on 4 vCPUs (AMD EPYC).", "PBEsol+U relaxation (8 atoms, 48 k-points, spin-polarised, 5 steps): 25 s on 4 vCPUs (AMD EPYC).", "PBEsol+U single point with band energies, 2 runs (8 atoms, 160 k-points, spin-polarised): 39 s (bands at 47 k-points) and 48 s (bands at 66 k-points) on 4 vCPUs (AMD EPYC).", "PBEsol+U DFPT permittivity and Born charges with their ground state (8 atoms, 72 k-points, 288-point k-mesh for the field's response in a reduced basis, 640-point k-mesh for the sum of the electric susceptibility, spin-polarised): 2.7 min on 16 vCPUs (AMD EPYC).", "phono3py, harmonic phonons, after a fit of force constants to given forces (8 atoms, 1,170 q-points): 28 s on 16 vCPUs (AMD EPYC).", "phono3py, phonon Boltzmann transport by relaxation times with three-phonon scattering, after a fit of force constants to given forces (8 atoms, 1,170 q-points): 2.1 min on 16 vCPUs (Intel Xeon).", "Together these used 14 vCPU-hours."]}}